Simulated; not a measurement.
{"formula": "YBiNi2O6", "space_group": "R3", "property": "surface energy and band edges", "of": {"face": "(0 1 -1 2)", "terminations": ["half a plane of O, with O at 0.15 Å and 2 Ni at 0.42 Å beneath it as cut", "half a plane of O, with 2 O at 1.50 Å beneath it as cut"]}, "method": {"name": "r²SCAN+U (U = 2.4 eV on Ni) on a slab", "program": "dft"}, "notes": ["The cut leaves half of one plane on each side, and a face that ends in a whole plane can have very different values.", "The cut breaks 9.8 Ni–O (2.03 to 2.14 Å), 4.9 Y–O (2.20 to 2.36 Å) and 1.6 Bi–O (2.11 Å) bonds per nm², for the two new faces together.", "The slab's two sides differ, so its energy and stress are their means, and any pair of numbers is in the order of the terminations.", "With a U, the d or f electrons at a face may have several states, and no other was sought.", "The slab is bare and stoichiometric. A learned potential (PET-OMat) chose its cut.", "The values leave out spin–orbit coupling.", "The remaining notes are on the crystal's structure and ground state.", "In our tests on oxides of divalent Mn or Ni, the gap in r²SCAN with a U was mostly too narrow, by up to 1.8 eV.", "r²SCAN+U can choose the wrong magnetic order, or give one to a crystal that really has none."], "caution": "Some of these results are doubtful; see the notes after them.", "structure": {"cell": {"a": 5.374, "c": 14.348}, "sites": [["Y", "3a", 0, 0, 0], ["Bi", "3a", 0, 0, 0.4895], ["Ni", "3a", 0, 0, 0.2853], ["Ni", "3a", 0, 0, 0.7881], ["O", "9b", 0.0151, 0.3148, 0.8824], ["O", "9b", 0.0247, 0.6285, 0.0532]], "relaxed_in": "r²SCAN+U (U = 2.4 eV on Ni)", "starting_structure": "a calculated one from the Alexandria database", "slab": {"atoms": 100, "thickness_A": 19.5, "surface_cell": {"a": 5.7, "b": 10.75, "gamma": 90.0}}}, "values": {"mean_surface_energy_J_per_m2": null, "ionisation_energy_eV": null, "electron_affinity_eV": null}, "ground_state": {"method": "r²SCAN+U", "program": "dft", "energy_above_hull_meV_per_atom": 28, "magnetic_order": "ferrimagnetic"}, "notes_on_the_results": {"notes": ["Those differ slightly, which adds to the error of any difference between the runs, and can by itself fail a check.", "As cut, the slab has an electric field inside, from a polar cut or from charge that passes between its sides, and it wasn't relaxed. Another termination of this face needn't have one. Such a field tilts a slab's levels, and makes its energy depend on its thickness. So its figures are unreliable, and none is given as a value.", "The remaining notes are on the crystal's structure and ground state.", "Its opposed Ni moments are equal, as in an antiferromagnet, and it counts as ferrimagnetic only because no symmetry relates their sites."], "on_the_method": {"known_error": "None applies, since it gives no value."}}, "run_times": {"this_property": ["The learned potential PET-OMat, first guess at the structure, which DFT may not use (10 atoms): 11 s on 4 vCPUs (AMD EPYC).", "The learned potential PET-OMat, screening and relaxations of candidate slabs, 4 runs (at most 96 atoms): from 89 s (1 face) to 4.8 min (14 faces) on 16 vCPUs (AMD EPYC), summing to 12 min.", "r²SCAN+U single point, 2 runs (50 atoms, spin-polarised, cell with vacuum): 2.1 min (16 k-points) and 12 min (121 k-points) on 16 vCPUs.", "r²SCAN+U single point, 5 runs (spin-polarised): from 20 s (10 atoms, 96 k-points) to 50 s (20 atoms, 48 k-points) on 4 vCPUs (AMD EPYC), summing to 2.6 min.", "r²SCAN+U single point, 23 runs (spin-polarised): from 15 s (20 atoms, 56 k-points) to 8.1 min (60 atoms, 77 k-points, cell with vacuum) on 16 vCPUs (AMD EPYC), summing to 68 min.", "r²SCAN+U single point, 3 runs (spin-polarised, cell with vacuum): from 13 min (100 atoms, 60 k-points) to 19 min (120 atoms, 44 k-points) on 32 vCPUs (AMD EPYC), summing to 46 min.", "r²SCAN+U relaxation in a fixed cell, 5 runs (spin-polarised, cell with vacuum): from 44 s (30 atoms, 9 k-points, 7 steps) to 12 min (100 atoms, 15 k-points, 11 steps) on 16 vCPUs (AMD EPYC), summing to 24 min.", "r²SCAN+U single point with band energies, 2 runs (spin-polarised, cell with vacuum): 7.6 min (50 atoms, 110 k-points, bands at 38 k-points) and 9.8 min (100 atoms, 18 k-points, bands at 22 k-points) on 16 vCPUs (AMD EPYC).", "r²SCAN+U single point with band energies (10 atoms, 4×4×4 k-mesh, bands at 1 k-point, spin-polarised): 8 s on 4 vCPUs (AMD EPYC).", "HSE06 single point (10 atoms, 4×4×4 k-mesh, spin-polarised): 26 s on 16 vCPUs (AMD EPYC).", "HSE06 single point, 2 runs (spin-polarised, cell with vacuum): 3.6 min (30 atoms, 16 k-points) and 6.2 min (60 atoms, 6 k-points) on 16 vCPUs (AMD EPYC).", "Together these used 63 vCPU-hours.", "These runs were for 7 cuts of its faces together."]}}